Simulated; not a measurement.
{"formula": "C16H6O8Zn2", "space_group": "C2/c", "property": "electric field gradients and quadrupole couplings", "method": {"name": "r²SCAN+rVV10", "program": "dft", "known_error": "In our tests on 74 crystals, 83 quadrupole couplings of various elements lay typically 10% from the measured ones, and within 25% four times in five, though small ones can be far off."}, "notes": ["The gradients are for atoms at rest. Vzz is the tensor's principal value of largest size. A coupling is the size of eQVzz/h, for the isotope's tabulated quadrupole moment Q (Stone, IAEA, INDC(NDS)-0833, 2021). A site's number counts its element's sites in the structure's order.", "Our tests had no ²H. Where water or a CH₃, NH₃ or NH₄ group turns, a measured coupling is an average, and can be far smaller.", "The remaining notes are on the crystal's structure and ground state.", "The gap in r²SCAN+rVV10 is typically 20 to 30% too narrow, by our tests."], "caution": "Some of these results are doubtful; see the notes after them.", "values": {"sites": {"Zn": {"Vzz_1e21_V_per_m2": -3.85, "asymmetry": 0.83, "Vzz_axis": "at 23° to its shortest bond (to O)", "isotope": "67Zn", "quadrupole_coupling_size_MHz": 11.4, "highest_NQR_line_MHz": 3.09}, "H1": {"Vzz_1e21_V_per_m2": 2.87, "asymmetry": 0.04, "isotope": "2H", "quadrupole_coupling_size_MHz": 0.198, "highest_NQR_line_MHz": 0.151}, "H2": {"Vzz_1e21_V_per_m2": 2.85, "asymmetry": 0.07, "isotope": "2H", "quadrupole_coupling_size_MHz": 0.197, "highest_NQR_line_MHz": 0.151}, "H3": {"Vzz_1e21_V_per_m2": 2.83, "asymmetry": 0.05, "isotope": "2H", "quadrupole_coupling_size_MHz": 0.195, "highest_NQR_line_MHz": 0.149}, "C1": {"Vzz_1e21_V_per_m2": 3.76, "asymmetry": 0.58}, "C2": {"Vzz_1e21_V_per_m2": 2.17, "asymmetry": 0.64}, "C3": {"Vzz_1e21_V_per_m2": 2.71, "asymmetry": 0.12}, "C4": {"Vzz_1e21_V_per_m2": 2.78, "asymmetry": 0.47}, "C5": {"Vzz_1e21_V_per_m2": 2.24, "asymmetry": 0.66}, "C6": {"Vzz_1e21_V_per_m2": 3.82, "asymmetry": 0.56}, "C7": {"Vzz_1e21_V_per_m2": 3.26, "asymmetry": 0.1}, "C8": {"Vzz_1e21_V_per_m2": 2.83, "asymmetry": 0.14}, "C9": {"Vzz_1e21_V_per_m2": 2.04, "asymmetry": 0.58}, "C10": {"Vzz_1e21_V_per_m2": 3.32, "asymmetry": 0.07}, "C11": {"Vzz_1e21_V_per_m2": 3.9, "asymmetry": 0.4}, "O1": {"Vzz_1e21_V_per_m2": -11.4, "asymmetry": 0.96, "isotope": "17O", "quadrupole_coupling_size_MHz": 7.03, "highest_NQR_line_MHz": 1.87}, "O2": {"Vzz_1e21_V_per_m2": 11.3, "asymmetry": 0.99, "isotope": "17O", "quadrupole_coupling_size_MHz": 6.97, "highest_NQR_line_MHz": 1.85}, "O3": {"Vzz_1e21_V_per_m2": -12.2, "asymmetry": 0.8, "isotope": "17O", "quadrupole_coupling_size_MHz": 7.55, "highest_NQR_line_MHz": 2.07}, "O4": {"Vzz_1e21_V_per_m2": -10.7, "asymmetry": 0.81, "isotope": "17O", "quadrupole_coupling_size_MHz": 6.6, "highest_NQR_line_MHz": 1.8}}}, "structure": {"cell": {"a": 12.025, "b": 14.711, "c": 8.673, "beta": 107.58}, "sites": [["Zn", "8f", 0.1385, 0.0391, 0.3961], ["H", "8f", 0.146, 0.2286, 0.9645], ["H", "8f", 0.1487, 0.3973, 0.9616], ["H", "8f", 0.1862, 0.3101, 0.3112], ["C", "4e", 0, 0.1987, 0.25], ["C", "4e", 0, 0.2994, 0.25], ["C", "4e", 0, 0.4909, 0.25], ["C", "4e", 0, 0.5912, 0.25], ["C", "4e", 0, 0.7818, 0.25], ["C", "4e", 0, 0.8829, 0.25], ["C", "8f", 0.083, 0.2662, 0.8699], ["C", "8f", 0.0842, 0.3603, 0.8682], ["C", "8f", 0.1037, 0.4412, 0.2747], ["C", "8f", 0.1045, 0.3469, 0.285], ["C", "8f", 0.2145, 0.4822, 0.2643], ["O", "8f", 0.0626, 0.0775, 0.8757], ["O", "8f", 0.0939, 0.16, 0.327], ["O", "8f", 0.1884, 0.0368, 0.6343], ["O", "8f", 0.2074, 0.4725, 0.6381]], "relaxed_in": "r²SCAN+rVV10", "starting_structure": "a measured one from the Crystallography Open Database"}, "ground_state": {"method": "r²SCAN+rVV10", "program": "dft", "energy_above_hull_meV_per_atom": 199, "magnetic_order": "none"}, "notes_on_the_results": {"notes": ["Where the asymmetry is near 1, Vzz's sign and axis say little."]}, "run_times": {"this_property": ["r²SCAN+rVV10 single point with electric field gradients (64 atoms, 60 k-points): 36 s on 16 vCPUs (AMD EPYC)."]}}